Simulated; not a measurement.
{"formula": "MnRhZn", "space_group": "Cm", "property": "Bader charges", "method": {"name": "r²SCAN, with Bader's analysis of the density", "program": "our DFT code", "known_error": "In our tests on over 100 crystals, our DFT code's and VASP's mean charges of an element differed by 0.01 e in the median, and by about 0.3 e at most, in perchlorates, where our DFT code's match a calculation with all the electrons."}, "notes": ["A Bader charge is not an oxidation state: in a salt it's usually smaller, and in an alloy it also counts how the atoms share the space.", "Our own script averages the atoms' charges, and gives any maximum of the density on a bond between two like atoms of a non-metal or metalloid to those atoms.", "Electrons between the atoms, as in an electride, count as an atom's unless the density has a maximum there.", "The remaining notes are on the crystal's structure and ground state.", "The crystal's structure is within 0.1 Å of space group Imm2.", "r²SCAN can give a metal moments that are too large, or that the real one lacks, and can choose the wrong order.", "r²SCAN's large moments on Mn made several metals' volumes over 5% too large in our tests."], "caution": "The crystal's structure or ground state is in some doubt; see the notes after the results.", "structure": {"cell": {"a": 8.547, "b": 3.568, "c": 2.858, "beta": 108.78}, "sites": [["Mn", "2a", 0, 0, 0], ["Rh", "2a", 0.3398, 0, 0.329], ["Zn", "2a", 0.6751, 0, 0.6686]], "relaxed_in": "r²SCAN", "starting_structure": "a calculated one from the Alexandria database"}, "values": {"mean_charges_e": {"Mn": 0.69, "Rh": -0.83, "Zn": 0.14}, "mean_basin_volumes_Å3": {"Mn": 11.3, "Rh": 17.6, "Zn": 12.4}}, "ground_state": {"method": "r²SCAN", "program": "our DFT code", "energy_above_hull_meV_per_atom": 0, "magnetic_order": "antiferromagnetic"}, "notes_on_the_results": {"notes": ["The remaining notes are on the crystal's structure and ground state.", "The crystal's relaxation began in space group I4mm with 3 atoms in the primitive cell, and didn't keep that symmetry.", "Against the structure on which the magnetic orders were first compared, the lowest one's relaxation strains the crystal by up to 12.4%."]}, "run_times": {"this_property": ["Our DFT code, r²SCAN single point with Bader charges (6 atoms, 3,200 k-points, spin-polarised): 2.2 min on 16 vCPUs (AMD EPYC)."]}}